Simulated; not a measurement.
{"subject": "A step of wet etching: the Si–O bond of Si(OH)F₂–OSi(OH)₃, attacked in water by HO₂⁻, keeping its O–O bond, with 3 further water molecules", "context": "The cluster is a free molecule that stands for one site of SiO₂, with no lattice to hold it. The etchant is met in the SC-1 clean. Clusters and etchants are crossed systematically, so this needn't be a workable etch, and one step's rate isn't a film's etch rate.", "cluster_smiles": "O[Si](O)(O)[O:2][Si:1](O)(F)F", "etchant_smiles": "[O-:3]O", "numbered_atoms": "1 is the centre, 2 leaves it, and 3 or an atom like it attacks. Protons on N, O, S and halogens are free to move, so the names are of the starting forms.", "total_charge": -1, "method": {"search": "A learned potential (OrbMol-v2), with a correction for the solvent that we fitted to DFT, searched at random for the complexes, intermediates and saddles, with protons passing directly or by way of the other molecules. It kept only paths on which the named etchant breaks the named bond, though a water may bind the centre too, and which leave the cluster's other bonds whole. So an attack by another of the molecules, on another bond or on a capping group may be faster. Most of that search ran on a quicker network that we taught to copy the potential, which then refined the lowest. All structures are closed shells, so no path by way of radicals, or of the solid's own electrons and holes, was searched.", "structures_and_vibrations": "B3LYP-D4 in PySCF, in a C-PCM continuum of water with SMD's radii (but at least 2 Å for metals), then converged the lowest candidates, followed each saddle downhill to both its ends by relaxations in short steps, and gave the vibrations, by differences of its forces. Its basis is def2-SVP on H to F, and def2-TZVP on heavier atoms without the main groups' f functions, with diffuse functions on N, chalcogens and halogens. Every structure, vibration and energy here is from DFT or beyond. ", "energies": "Final energies are single points by PySCF, in the def2-TZVPD basis with density fitting, in SMD's continuum of water at 25 °C, with SMD18's radii for Br and I and at least 2 Å for each metal. Elements past Kr have def2's scalar-relativistic core potentials, and there is no other relativity, no spin–orbit coupling and no counterpoise correction. The second continuum is C-PCM, with 1.2 times the van der Waals radii (1.32 Å for H, and at least 2.4 Å for metals) and no surface tensions. The values in a vacuum are on the same structures. There most ions with two or more negative charges don't bind their last electrons, which only the basis holds in. CCSD(T) is a composite estimate of its basis limit in a vacuum, with ωB97M-V's solvation energy added: Hartree–Fock in quadruple zeta, MP2's correlation extrapolated from triple and quadruple zeta (both by PySCF), and Psi4's DLPNO-CCSD(T) less its local MP2 in triple zeta, with its normal cut-offs, but for a tight one on pairs and looser ones on triples. The bases are jun-cc-pV(n+d)Z for H, B to F and Al to Cl, cc-pwCVnZ for the d block, and aug-cc-pwCVnZ less its highest diffuse shell for the heavier p block, with core potentials from Cu on. The d block's outer cores and the heavier p block's d shells are correlated, and other cores are frozen. On 14 small reactions of ours, the local approximation was 0.014 eV (0.6% of their mean size) from canonical CCSD(T) on average, and at most 0.04 eV (3%), and bound every complex a little too weakly.", "charges_and_bond_orders": "Charges, Wiberg's bond orders (both in intrinsic atomic orbitals) and frontier levels are ωB97M-V's in SMD. Atoms are numbered by their lines in that point's own structure, and angles are in degrees.", "free_energies": "A free energy adds to each method's energy the zero-point and thermal terms of a rigid rotor and harmonic oscillator, with Grimme's free-rotor entropy for soft modes, at 1 mol/L. Each state is the lowest arrangement that was found for it, with no symmetry number or entropy of conformers, so values are for one bond. Changes of conformer and of hydrogen bonds, the moves of protons away from an intermediate's centre or within the reactants' and products' complexes, and a metal's uptake of water are all taken to be fast.", "barriers_and_rates": "The barrier is the largest rise in free energy along the path, from the separate reactants, their complex, or any intermediate that is reached before that rise's top. B3LYP-D4, with estimated thermal terms, judges which minima off the path are so reached. But where such a minimum seemed deep enough to raise the barrier, and its way in lay within about 30 kJ/mol of that top, ωB97M-V at 25 °C settles it for all methods. Every method's barrier is along the path that is lowest by ωB97M-V, which needn't be its own lowest. Rates are Eyring's, with no tunnelling or recrossing. The continuum is that of pure water at 25 °C at every temperature, which is a rough stand-in for a hot or concentrated bath, and its own entropy is counted in the energy. Bringing molecules together costs a gas's entropy here, so a barrier from the separate reactants probably grows too fast with temperature, by roughly 15 kJ/mol in 100 K, and these rates give no reliable activation energy."}, "known_errors": "These calculations missed their check against measurements, in every method. On 31 measured rates of molecules in water, ωB97M-V's barriers are 13 kJ/mol (17%) off on average, which is over a hundredfold in rate. It orders 49 of 53 clearly different pairs of molecules' rates rightly, but its differences are about as far off as the measured ones are large. Against 19 etch rates of Si, Ge and their compounds, each taken as one site's barrier, it's 27 kJ/mol (30%) off, and orders only 16 of 21 clear pairs rightly, so it doesn't predict selectivities. Its 22 activation energies are 30 kJ/mol (51%) too low on average. No molecule tested an oxidation, fluoride's attack on Si, or any bond of Si or Ge but Si–O, and nothing tested HfO₂, ZrO₂, a low-k film or any III–V compound but AlN. For Si–O bonds, ωB97M-V's barriers are 13 kJ/mol (19%) too high on average for four methylsiloxanes with H₃O⁺ and OH⁻, but 30 (30%) too low against six etch rates of silica. In our own tests, three new searches in place of the one, with an earlier and less thorough way of following them up, moved 102 barriers by 4 kJ/mol (6%) on average, 13 of them by over 10, and by at most 26. Converging and vibrating the structures again in a triple-zeta basis on every atom moved 21 smaller cases' barriers by 1.2 kJ/mol (1.4%) on average, and by at most 4. The forces leave out the grid's response. Adding it, on a finer grid, moved 34 structures' free energies by 0.3 kJ/mol on average (0.4% of a typical barrier), and by at most 3.", "separate_reactants": {"about": "The zero of every level is the cluster alone at 1 mol/L, and the etchant together with its waters at 1 mol/L, each in the continuum. The etchant's waters are arranged as in a further search, for forms with fewer hydrogen bonds, whose softer vibrations lower the free energy. ", "cluster": {"centre": "Si6", "centre's_charge": 2.1, "centre's_neighbours": [{"atoms": "Si6–O5", "group": "O(Si), which leaves", "length_ang": 1.592, "bond_order": 0.76, "charge": -1.03, "hydrogen_bonds_accepted": 0}, {"atoms": "Si6–O7", "group": "OH", "length_ang": 1.607, "bond_order": 0.8, "charge": -0.91, "hydrogen_bonds_accepted": 0, "angle_from_the_leaving_atom": 111}, {"atoms": "Si6–F8", "group": "F", "length_ang": 1.597, "bond_order": 0.64, "charge": -0.58, "hydrogen_bonds_accepted": 0, "angle_from_the_leaving_atom": 110}, {"atoms": "Si6–F9", "group": "F", "length_ang": 1.595, "bond_order": 0.65, "charge": -0.57, "hydrogen_bonds_accepted": 0, "angle_from_the_leaving_atom": 109}], "highest_filled_eV": -11.676, "lowest_empty_eV": 0.455}, "etchant_with_its_waters": {"molecules": "HO₂⁻ + 3 H₂O", "highest_filled_eV": -8.871, "imaginary_modes_counted_as_real_per_cm": ["54i"]}}, "mechanism": "associative: the centre takes a new group, and the bond breaks afterwards", "lowest_path_found": [{"point": "the reactants' complex", "molecules": "Si₂H₃O₅F₂⁻ + H₂O₂ + 3 H₂O", "free_energy_at_25_C_kJ_per_mol": {"ωB97M-V": -32.5, "PBE0-D3(BJ)": -39.9, "r²SCAN-D4": -40.5, "LC-ωPBE-D3(BJ)": -28.8, "ωB97M-V in C-PCM": -41.9}, "energy_without_thermal_terms_by_ωB97M-V_kJ_per_mol": -122.2, "centre": "Si6", "centre's_charge": 1.99, "centre's_neighbours": [{"atoms": "Si6–O5", "group": "O(Si), which leaves", "length_ang": 1.622, "bond_order": 0.71, "charge": -1.03, "hydrogen_bonds_accepted": 0}, {"atoms": "Si6–O7", "group": "O", "length_ang": 1.564, "bond_order": 1.01, "charge": -1.07, "hydrogen_bonds_accepted": 2, "angle_from_the_leaving_atom": 117}, {"atoms": "Si6–F8", "group": "F", "length_ang": 1.615, "bond_order": 0.61, "charge": -0.59, "hydrogen_bonds_accepted": 0, "angle_from_the_leaving_atom": 105}, {"atoms": "Si6–F9", "group": "F", "length_ang": 1.622, "bond_order": 0.6, "charge": -0.59, "hydrogen_bonds_accepted": 0, "angle_from_the_leaving_atom": 106}]}, {"point": "saddle 1", "what": "Between the two ends of its descents, Si6–O11 forms and H19 moves from O11 to O13.", "unstable_mode_per_cm": "618i", "that_mode_mostly_changes": ["O13–H19", "O11–H19"], "free_energy_at_25_C_kJ_per_mol": {"ωB97M-V": 7.5, "PBE0-D3(BJ)": 0.1, "r²SCAN-D4": -9.6, "LC-ωPBE-D3(BJ)": 12.2, "ωB97M-V in C-PCM": -5.5}, "energy_without_thermal_terms_by_ωB97M-V_kJ_per_mol": -70.5, "centre": "Si6", "centre's_charge": 2.03, "centre's_neighbours": [{"atoms": "Si6–O5", "group": "O(Si), which leaves", "length_ang": 1.603, "bond_order": 0.75, "charge": -1.03, "hydrogen_bonds_accepted": 0}, {"atoms": "Si6–O7", "group": "OH", "length_ang": 1.613, "bond_order": 0.81, "charge": -0.93, "hydrogen_bonds_accepted": 0, "angle_from_the_leaving_atom": 121}, {"atoms": "Si6–F8", "group": "F", "length_ang": 1.621, "bond_order": 0.6, "charge": -0.6, "hydrogen_bonds_accepted": 0, "angle_from_the_leaving_atom": 104}, {"atoms": "Si6–F9", "group": "F", "length_ang": 1.604, "bond_order": 0.62, "charge": -0.58, "hydrogen_bonds_accepted": 0, "angle_from_the_leaving_atom": 111}, {"atoms": "Si6–O11", "group": "OH(O)", "length_ang": 2.604, "bond_order": 0.12, "charge": -0.51, "hydrogen_bonds_accepted": 0, "angle_from_the_leaving_atom": 83}], "other_changing_bonds": [{"atoms": "O11–H19", "length_ang": 1.188, "bond_order": 0.45}, {"atoms": "O13–H19", "length_ang": 1.233, "bond_order": 0.41}]}, {"point": "intermediate 1", "what": "an adduct", "molecules": "Si₂H₅O₇F₂⁻ + 3 H₂O", "free_energy_at_25_C_kJ_per_mol": {"ωB97M-V": -32.7, "PBE0-D3(BJ)": -30.6, "r²SCAN-D4": -36.2, "LC-ωPBE-D3(BJ)": -27.8, "ωB97M-V in C-PCM": -44.5}, "energy_without_thermal_terms_by_ωB97M-V_kJ_per_mol": -125.0, "centre": "Si6", "centre's_charge": 1.96, "centre's_neighbours": [{"atoms": "Si6–O5", "group": "O(Si), which leaves", "length_ang": 1.653, "bond_order": 0.66, "charge": -1.03, "hydrogen_bonds_accepted": 0}, {"atoms": "Si6–O7", "group": "OH", "length_ang": 1.679, "bond_order": 0.69, "charge": -0.9, "hydrogen_bonds_accepted": 1, "angle_from_the_leaving_atom": 116}, {"atoms": "Si6–F8", "group": "F", "length_ang": 1.686, "bond_order": 0.53, "charge": -0.64, "hydrogen_bonds_accepted": 0, "angle_from_the_leaving_atom": 95}, {"atoms": "Si6–F9", "group": "F", "length_ang": 1.649, "bond_order": 0.58, "charge": -0.6, "hydrogen_bonds_accepted": 0, "angle_from_the_leaving_atom": 113}, {"atoms": "Si6–O10", "group": "O(O)", "length_ang": 1.818, "bond_order": 0.5, "charge": -0.55, "hydrogen_bonds_accepted": 1, "angle_from_the_leaving_atom": 96}]}, {"point": "saddle 2", "what": "Between the two ends of its descents, Si6–O12 forms.", "unstable_mode_per_cm": "71i", "that_mode_mostly_changes": ["Si6–O12"], "free_energy_at_25_C_kJ_per_mol": {"ωB97M-V": 4.0, "PBE0-D3(BJ)": 15.4, "r²SCAN-D4": 6.6, "LC-ωPBE-D3(BJ)": 12.2, "ωB97M-V in C-PCM": 1.2}, "energy_without_thermal_terms_by_ωB97M-V_kJ_per_mol": -89.7, "centre": "Si6", "centre's_charge": 1.9, "centre's_neighbours": [{"atoms": "Si6–O5", "group": "O(Si), which leaves", "length_ang": 1.726, "bond_order": 0.57, "charge": -1.02, "hydrogen_bonds_accepted": 1}, {"atoms": "Si6–O7", "group": "OH", "length_ang": 1.718, "bond_order": 0.62, "charge": -0.9, "hydrogen_bonds_accepted": 1, "angle_from_the_leaving_atom": 91}, {"atoms": "Si6–F8", "group": "F", "length_ang": 1.666, "bond_order": 0.55, "charge": -0.63, "hydrogen_bonds_accepted": 0, "angle_from_the_leaving_atom": 96}, {"atoms": "Si6–F9", "group": "F", "length_ang": 1.709, "bond_order": 0.49, "charge": -0.6, "hydrogen_bonds_accepted": 1, "angle_from_the_leaving_atom": 168}, {"atoms": "Si6–O10", "group": "O(O)", "length_ang": 1.769, "bond_order": 0.57, "charge": -0.57, "hydrogen_bonds_accepted": 0, "angle_from_the_leaving_atom": 92}, {"atoms": "Si6–O12", "group": "OH₂", "length_ang": 2.254, "bond_order": 0.21, "charge": -0.71, "hydrogen_bonds_accepted": 1, "angle_from_the_leaving_atom": 85}]}, {"point": "intermediate 2", "what": "an adduct", "molecules": "Si₂H₇O₈F₂⁻ + 2 H₂O", "free_energy_at_25_C_kJ_per_mol": {"ωB97M-V": -3.4, "PBE0-D3(BJ)": 6.4, "r²SCAN-D4": -3.0, "LC-ωPBE-D3(BJ)": 2.6, "ωB97M-V in C-PCM": -7.8}, "energy_without_thermal_terms_by_ωB97M-V_kJ_per_mol": -100.5, "centre": "Si6", "centre's_charge": 1.89, "centre's_neighbours": [{"atoms": "Si6–O5", "group": "O(Si), which leaves", "length_ang": 1.732, "bond_order": 0.55, "charge": -1.03, "hydrogen_bonds_accepted": 1}, {"atoms": "Si6–O7", "group": "OH", "length_ang": 1.732, "bond_order": 0.59, "charge": -0.91, "hydrogen_bonds_accepted": 1, "angle_from_the_leaving_atom": 92}, {"atoms": "Si6–F8", "group": "F", "length_ang": 1.691, "bond_order": 0.51, "charge": -0.64, "hydrogen_bonds_accepted": 0, "angle_from_the_leaving_atom": 173}, {"atoms": "Si6–F9", "group": "F", "length_ang": 1.718, "bond_order": 0.49, "charge": -0.61, "hydrogen_bonds_accepted": 1, "angle_from_the_leaving_atom": 93}, {"atoms": "Si6–O10", "group": "O(O)", "length_ang": 1.787, "bond_order": 0.55, "charge": -0.58, "hydrogen_bonds_accepted": 0, "angle_from_the_leaving_atom": 91}, {"atoms": "Si6–O12", "group": "OH₂", "length_ang": 1.995, "bond_order": 0.33, "charge": -0.7, "hydrogen_bonds_accepted": 0, "angle_from_the_leaving_atom": 89}]}, {"point": "saddle 3", "what": "Between the two ends of its descents, H18 moves from O7 to O14, H19 moves from O13 to O5 and H25 moves from O14 to O13.", "unstable_mode_per_cm": "598i", "that_mode_mostly_changes": ["O14–H25", "O13–H25"], "free_energy_at_25_C_kJ_per_mol": {"ωB97M-V": 29.4, "PBE0-D3(BJ)": 32.1, "r²SCAN-D4": 14.5, "LC-ωPBE-D3(BJ)": 31.4, "ωB97M-V in C-PCM": 29.9}, "energy_without_thermal_terms_by_ωB97M-V_kJ_per_mol": -65.2, "centre": "Si6", "centre's_charge": 1.87, "centre's_neighbours": [{"atoms": "Si6–O5", "group": "O(Si), which leaves", "length_ang": 1.795, "bond_order": 0.49, "charge": -1.0, "hydrogen_bonds_accepted": 1}, {"atoms": "Si6–O7", "group": "OH", "length_ang": 1.804, "bond_order": 0.51, "charge": -0.83, "hydrogen_bonds_accepted": 2, "angle_from_the_leaving_atom": 89}, {"atoms": "Si6–F8", "group": "F", "length_ang": 1.706, "bond_order": 0.5, "charge": -0.65, "hydrogen_bonds_accepted": 0, "angle_from_the_leaving_atom": 89}, {"atoms": "Si6–F9", "group": "F", "length_ang": 1.726, "bond_order": 0.49, "charge": -0.66, "hydrogen_bonds_accepted": 0, "angle_from_the_leaving_atom": 178}, {"atoms": "Si6–O10", "group": "O(O)", "length_ang": 1.839, "bond_order": 0.48, "charge": -0.58, "hydrogen_bonds_accepted": 0, "angle_from_the_leaving_atom": 90}, {"atoms": "Si6–O12", "group": "OH", "length_ang": 1.755, "bond_order": 0.57, "charge": -0.9, "hydrogen_bonds_accepted": 1, "angle_from_the_leaving_atom": 91}], "other_changing_bonds": [{"atoms": "O5–H19", "length_ang": 1.523, "bond_order": 0.18}, {"atoms": "O7–H18", "length_ang": 1.521, "bond_order": 0.19}, {"atoms": "O13–H19", "length_ang": 1.031, "bond_order": 0.65}, {"atoms": "O13–H25", "length_ang": 1.188, "bond_order": 0.44}, {"atoms": "O14–H18", "length_ang": 1.034, "bond_order": 0.64}, {"atoms": "O14–H25", "length_ang": 1.23, "bond_order": 0.4}]}, {"point": "intermediate 3", "what": "an adduct", "molecules": "Si₂H₇O₈F₂⁻ + 2 H₂O", "free_energy_at_25_C_kJ_per_mol": {"ωB97M-V": 15.7, "PBE0-D3(BJ)": 23.3, "r²SCAN-D4": 9.6, "LC-ωPBE-D3(BJ)": 21.5, "ωB97M-V in C-PCM": 6.8}, "energy_without_thermal_terms_by_ωB97M-V_kJ_per_mol": -82.3, "centre": "Si6", "centre's_charge": 1.89, "centre's_neighbours": [{"atoms": "Si6–O5", "group": "OH(Si), which leaves", "length_ang": 1.929, "bond_order": 0.36, "charge": -0.85, "hydrogen_bonds_accepted": 0}, {"atoms": "Si6–O7", "group": "OH", "length_ang": 1.765, "bond_order": 0.55, "charge": -0.85, "hydrogen_bonds_accepted": 2, "angle_from_the_leaving_atom": 87}, {"atoms": "Si6–F8", "group": "F", "length_ang": 1.69, "bond_order": 0.52, "charge": -0.65, "hydrogen_bonds_accepted": 0, "angle_from_the_leaving_atom": 86}, {"atoms": "Si6–F9", "group": "F", "length_ang": 1.695, "bond_order": 0.52, "charge": -0.64, "hydrogen_bonds_accepted": 0, "angle_from_the_leaving_atom": 179}, {"atoms": "Si6–O10", "group": "O(O)", "length_ang": 1.812, "bond_order": 0.5, "charge": -0.58, "hydrogen_bonds_accepted": 0, "angle_from_the_leaving_atom": 86}, {"atoms": "Si6–O12", "group": "OH", "length_ang": 1.747, "bond_order": 0.57, "charge": -0.9, "hydrogen_bonds_accepted": 1, "angle_from_the_leaving_atom": 87}]}, {"point": "saddle 4", "what": "Between the two ends of its descents, Si6–O5 breaks.", "unstable_mode_per_cm": "82i", "that_mode_mostly_changes": ["O5–Si6"], "free_energy_at_25_C_kJ_per_mol": {"ωB97M-V": 12.7, "PBE0-D3(BJ)": 22.7, "r²SCAN-D4": 8.9, "LC-ωPBE-D3(BJ)": 21.8, "ωB97M-V in C-PCM": 3.3}, "energy_without_thermal_terms_by_ωB97M-V_kJ_per_mol": -81.9, "note": "By ωB97M-V, with the thermal terms, it lies under a neighbouring minimum, and so is no barrier from that side.", "centre": "Si6", "centre's_charge": 1.92, "centre's_neighbours": [{"atoms": "Si6–O5", "group": "OH(Si), which leaves", "length_ang": 2.364, "bond_order": 0.17, "charge": -0.89, "hydrogen_bonds_accepted": 0}, {"atoms": "Si6–O7", "group": "OH", "length_ang": 1.742, "bond_order": 0.57, "charge": -0.86, "hydrogen_bonds_accepted": 2, "angle_from_the_leaving_atom": 84}, {"atoms": "Si6–F8", "group": "F", "length_ang": 1.672, "bond_order": 0.54, "charge": -0.63, "hydrogen_bonds_accepted": 0, "angle_from_the_leaving_atom": 80}, {"atoms": "Si6–F9", "group": "F", "length_ang": 1.656, "bond_order": 0.56, "charge": -0.62, "hydrogen_bonds_accepted": 0, "angle_from_the_leaving_atom": 178}, {"atoms": "Si6–O10", "group": "O(O)", "length_ang": 1.775, "bond_order": 0.55, "charge": -0.57, "hydrogen_bonds_accepted": 0, "angle_from_the_leaving_atom": 83}, {"atoms": "Si6–O12", "group": "OH", "length_ang": 1.722, "bond_order": 0.62, "charge": -0.9, "hydrogen_bonds_accepted": 1, "angle_from_the_leaving_atom": 83}]}, {"point": "the products' complex", "molecules": "SiH₃O₄F₂⁻ + SiH₄O₄ + 2 H₂O", "free_energy_at_25_C_kJ_per_mol": {"ωB97M-V": -28.9, "PBE0-D3(BJ)": -25.7, "r²SCAN-D4": -33.6, "LC-ωPBE-D3(BJ)": -22.8, "ωB97M-V in C-PCM": -35.1}, "energy_without_thermal_terms_by_ωB97M-V_kJ_per_mol": -119.3, "centre": "Si6", "centre's_charge": 1.96, "centre's_neighbours": [{"atoms": "Si6–O5", "group": "OH(Si), which leaves", "length_ang": 4.715, "bond_order": 0, "charge": -0.95, "hydrogen_bonds_accepted": 0}, {"atoms": "Si6–O7", "group": "OH", "length_ang": 1.66, "bond_order": 0.7, "charge": -0.9, "hydrogen_bonds_accepted": 1}, {"atoms": "Si6–F8", "group": "F", "length_ang": 1.696, "bond_order": 0.52, "charge": -0.65, "hydrogen_bonds_accepted": 0}, {"atoms": "Si6–F9", "group": "F", "length_ang": 1.639, "bond_order": 0.59, "charge": -0.6, "hydrogen_bonds_accepted": 0}, {"atoms": "Si6–O10", "group": "O(O)", "length_ang": 1.805, "bond_order": 0.49, "charge": -0.54, "hydrogen_bonds_accepted": 1}, {"atoms": "Si6–O12", "group": "OH", "length_ang": 1.682, "bond_order": 0.67, "charge": -0.88, "hydrogen_bonds_accepted": 1}]}], "barrier": {"at_25_C_kJ_per_mol": {"ωB97M-V": 78.7, "PBE0-D3(BJ)": 77.3, "r²SCAN-D4": 64.4, "LC-ωPBE-D3(BJ)": 75.2, "ωB97M-V in C-PCM": 84.7}, "range_over_the_methods_kJ_per_mol": 20.3, "that_range_as_percent_of_ωB97M-V's_barrier": 26, "by_ωB97M-V_it_runs": "from intermediate 4, a side well that is reached more easily than that top, to saddle 3", "its_parts_by_ωB97M-V_kJ_per_mol": {"energy_in_a_vacuum": 166.4, "the_continuum": -83.4, "zero_point_energy": -12.0, "thermal_enthalpy": -5.9, "minus_T_times_entropy": 13.7}, "the_same_rise_by_the_structures'_B3LYP-D4_kJ_per_mol": 80.4}, "rates": [{"celsius": 25, "barrier_by_ωB97M-V_kJ_per_mol": 78.7, "log10_of_the_rate_per_second_with_1_mol_per_L_of_etchant": {"ωB97M-V": -1.0, "PBE0-D3(BJ)": -0.8, "r²SCAN-D4": 1.5, "LC-ωPBE-D3(BJ)": -0.4, "ωB97M-V in C-PCM": -2.0}, "log10_of_the_dilute_rate_constant_from_the_separate_reactants_by_ωB97M-V_L_per_mol_s": 7.6}, {"celsius": 80, "barrier_by_ωB97M-V_kJ_per_mol": 80.8, "log10_of_the_rate_per_second_with_1_mol_per_L_of_etchant": {"ωB97M-V": 0.9, "PBE0-D3(BJ)": 1.1, "r²SCAN-D4": 3.0, "LC-ωPBE-D3(BJ)": 1.4, "ωB97M-V in C-PCM": 0.0}}], "another_path": {"mechanism": "associative: the centre takes a new group, and the bond breaks afterwards", "points": ["the reactants' complex", "saddle 1", "intermediate 1", {"point": "saddle 5", "what": "Between the two ends of its descents, Si6–O5 breaks.", "unstable_mode_per_cm": "77i", "that_mode_mostly_changes": ["O5–Si6"], "free_energy_at_25_C_kJ_per_mol": {"ωB97M-V": 38.2, "PBE0-D3(BJ)": 35.3, "r²SCAN-D4": 28.5, "LC-ωPBE-D3(BJ)": 44.6, "ωB97M-V in C-PCM": 29.2}, "energy_without_thermal_terms_by_ωB97M-V_kJ_per_mol": -45.1, "centre": "Si6", "centre's_charge": 2.02, "centre's_neighbours": [{"atoms": "Si6–O5", "group": "O(Si), which leaves", "length_ang": 2.696, "bond_order": 0.1, "charge": -1.04, "hydrogen_bonds_accepted": 2}, {"atoms": "Si6–O7", "group": "OH", "length_ang": 1.607, "bond_order": 0.81, "charge": -0.91, "hydrogen_bonds_accepted": 1, "angle_from_the_leaving_atom": 82}, {"atoms": "Si6–F8", "group": "F", "length_ang": 1.598, "bond_order": 0.64, "charge": -0.57, "hydrogen_bonds_accepted": 0, "angle_from_the_leaving_atom": 76}, {"atoms": "Si6–F9", "group": "F", "length_ang": 1.61, "bond_order": 0.61, "charge": -0.59, "hydrogen_bonds_accepted": 0, "angle_from_the_leaving_atom": 173}, {"atoms": "Si6–O10", "group": "O(O)", "length_ang": 1.648, "bond_order": 0.74, "charge": -0.58, "hydrogen_bonds_accepted": 0, "angle_from_the_leaving_atom": 78}]}, "the products' complex"], "barrier_at_25_C_kJ_per_mol": {"ωB97M-V": 87.5, "PBE0-D3(BJ)": 80.5, "r²SCAN-D4": 78.3, "LC-ωPBE-D3(BJ)": 88.5, "ωB97M-V in C-PCM": 84.0}}, "other_minima": [{"point": "intermediate 4", "what": "an adduct", "molecules": "Si₂H₅O₆F₂⁻ + H₂O₂ + 2 H₂O", "free_energy_at_25_C_kJ_per_mol": {"ωB97M-V": -49.3, "PBE0-D3(BJ)": -45.2, "r²SCAN-D4": -49.8, "LC-ωPBE-D3(BJ)": -43.8, "ωB97M-V in C-PCM": -54.8}, "energy_without_thermal_terms_by_ωB97M-V_kJ_per_mol": -148.2, "centre": "Si6", "centre's_charge": 1.95, "centre's_neighbours": [{"atoms": "Si6–O5", "group": "O(Si), which leaves", "length_ang": 1.657, "bond_order": 0.66, "charge": -1.03, "hydrogen_bonds_accepted": 0}, {"atoms": "Si6–O7", "group": "OH", "length_ang": 1.665, "bond_order": 0.73, "charge": -0.92, "hydrogen_bonds_accepted": 0, "angle_from_the_leaving_atom": 118}, {"atoms": "Si6–F8", "group": "F", "length_ang": 1.763, "bond_order": 0.45, "charge": -0.63, "hydrogen_bonds_accepted": 1, "angle_from_the_leaving_atom": 92}, {"atoms": "Si6–F9", "group": "F", "length_ang": 1.716, "bond_order": 0.47, "charge": -0.63, "hydrogen_bonds_accepted": 1, "angle_from_the_leaving_atom": 92}, {"atoms": "Si6–O12", "group": "OH", "length_ang": 1.683, "bond_order": 0.67, "charge": -0.87, "hydrogen_bonds_accepted": 1, "angle_from_the_leaving_atom": 118}]}], "net_reaction": {"about": "That bond's reaction with the neutral reagent, between separate molecules in the continuum with no explicit water, each at 1 mol/L but for water, which is pure. Against eight measured equilibria, ωB97M-V's net reactions are 28 kJ/mol (109%) too favourable for the four in which HF replaces a borate's OH, and 6 (47%) off on average for the rest.", "smiles": "OO + O[Si](O)(O)O[Si](O)(F)F >> OO[Si](O)(F)F + O[Si](O)(O)O", "free_energy_at_25_C_kJ_per_mol": {"ωB97M-V": 32.6, "PBE0-D3(BJ)": 34.4, "r²SCAN-D4": 29.8, "LC-ωPBE-D3(BJ)": 37.5, "CCSD(T)": 33.5, "ωB97M-V in C-PCM": 32.8}, "energy_without_thermal_terms_by_ωB97M-V_kJ_per_mol": 40.6}, "other_saddles_or_held_points": {"about": "These are the structures' own B3LYP-D4 energies, with no thermal terms, above the reactants' complex. None is on the paths above.", "list": [{"between": ["the reactants' complex", "intermediate 4"], "is_a_saddle": true, "energy_kJ_per_mol": 53.5, "changing_bonds_ang": ["O–H 1.33", "Si–O 1.98", "O–H 1.12"]}, {"between": ["intermediate 3", "an adduct"], "is_a_saddle": true, "energy_kJ_per_mol": 86.5, "changing_bonds_ang": ["O–H 1.32", "O–H 1.12"]}, {"between": ["intermediate 4", "intermediate 3"], "is_a_saddle": true, "energy_kJ_per_mol": 86.8, "changing_bonds_ang": ["O–H 1.50", "Si–O 1.87", "O–H 1.50", "O–H 1.04", "O–H 1.15", "O–H 1.04", "O–H 1.27"]}, {"between": ["the products' complex", "intermediate 2"], "is_a_saddle": true, "energy_kJ_per_mol": 87.3, "changing_bonds_ang": ["O–Si 1.85", "O–H 1.51", "O–H 1.50", "O–H 1.04", "O–H 1.17", "O–H 1.04", "O–H 1.25"]}]}, "starts_in_the_search": 9539, "series": ["Si–OSi(OH)₃, with OH or F on the centre, in which what changes is the number of F groups on the centre", "M(OH)F₂–OM(OH)₃, in which what changes is the element M", "Si(OH)F₂–OSi(OH)₃ with each etchant"], "structures_ang": {"the separate cluster": ["O -1.873 1.685 -0.777", "Si -0.954 0.345 -0.823", "O -0.607 0.201 -2.406", "O -1.655 -0.974 -0.166", "O 0.406 0.544 0.062", "Si 1.476 0.082 1.145", "O 1.828 -1.475 0.961", "F 0.938 0.383 2.619", "F 2.775 0.997 1.005", "H -2.226 1.993 0.071", "H -0.064 -0.541 -2.711", "H -2.493 -1.302 -0.526", "H 2.450 -1.937 1.546"], "the reactants' complex": ["O 0.060 -1.790 3.518", "Si -0.128 -1.101 2.046", "O -1.704 -0.716 1.883", "O 0.385 -2.200 0.966", "O 0.794 0.249 1.930", "Si 1.271 1.502 1.018", "O 0.349 1.893 -0.184", "F 1.514 2.712 2.061", "F 2.787 1.158 0.557", "O 0.732 1.356 -2.694", "O 0.665 -0.082 -2.782", "O 2.118 -1.419 -0.897", "O -2.105 0.992 -0.159", "O -1.949 -0.489 -2.434", "H -0.382 -1.378 4.276", "H -1.949 -0.090 1.150", "H 1.044 -1.917 0.270", "H 0.625 1.541 -1.702", "H -0.315 -0.276 -2.688", "H 2.766 -0.798 -0.528", "H 1.620 -0.899 -1.576", "H -2.753 1.706 -0.053", "H -1.195 1.428 -0.173", "H -2.106 0.027 -1.602", "H -2.144 -1.410 -2.204"], "saddle 1": ["O 1.330 2.359 -2.437", "Si 0.797 1.266 -1.338", "O 1.646 -0.106 -1.475", "O -0.787 1.124 -1.678", "O 1.003 1.884 0.169", "Si 0.440 2.282 1.615", "O -1.113 2.070 1.997", "F 0.554 3.899 1.649", "F 1.507 1.911 2.755", "O -1.243 -0.562 1.964", "O 0.184 -0.298 1.852", "O -2.059 -0.969 -0.589", "O 1.159 -1.891 0.317", "O -0.644 -3.174 -1.101", "H 2.254 2.644 -2.391", "H 1.521 -0.834 -0.772", "H -1.289 0.353 -1.304", "H -1.408 1.122 2.055", "H 0.645 -1.120 1.130", "H -3.013 -1.067 -0.728", "H -1.545 -0.723 1.028", "H 1.907 -2.340 0.736", "H 0.110 -2.773 -0.570", "H -0.318 -3.228 -2.012", "H -1.638 -1.830 -0.871"], "intermediate 1": ["O 1.150 -1.642 -1.924", "Si -0.105 -0.866 -1.245", "O -0.663 -1.682 0.088", "O -1.251 -0.757 -2.397", "O 0.321 0.582 -0.669", "Si -0.076 1.836 0.334", "O -1.721 2.104 0.539", "F -0.067 3.000 -0.886", "F 1.249 2.567 0.987", "O 0.010 0.868 1.870", "O -1.151 0.037 2.119", "O 2.203 -0.717 2.116", "O -3.074 1.134 -1.707", "O 3.141 -1.902 -0.152", "H 1.934 -1.777 -1.322", "H -1.086 -2.546 -0.025", "H -1.964 -0.087 -2.224", "H -2.085 1.537 1.242", "H 2.810 -1.459 0.673", "H -1.035 -0.709 1.476", "H 1.393 -0.151 2.027", "H -3.174 1.836 -2.369", "H -2.662 1.576 -0.927", "H 1.972 -1.383 2.781", "H 3.932 -1.402 -0.407"], "saddle 2": ["O 1.128 0.273 -2.635", "Si 1.956 0.948 -1.388", "O 3.486 1.278 -1.867", "O 1.371 2.420 -0.953", "O 1.891 -0.066 -0.121", "Si 0.632 -0.940 0.672", "O -0.194 -1.177 -0.815", "F 1.432 -2.400 0.727", "F -0.725 -1.492 1.551", "O 1.155 -0.363 2.260", "O 2.492 0.201 2.336", "O -0.468 1.028 0.681", "O -2.949 0.843 -0.325", "O -3.359 -1.623 0.802", "H 2.689 0.348 1.380", "H 3.971 0.592 -2.348", "H 0.622 2.318 -0.330", "H -2.923 0.739 -1.288", "H -3.960 -1.639 1.562", "H -0.573 1.326 1.598", "H -3.208 -0.045 0.025", "H 0.472 -0.364 -2.259", "H -1.091 -1.527 -0.746", "H -2.458 -1.658 1.185", "H -1.388 0.980 0.296"], "intermediate 2": ["O 1.392 1.915 -0.404", "Si 1.217 0.408 -1.015", "O 2.613 -0.440 -1.041", "O 0.749 0.612 -2.587", "O 0.084 -0.374 -0.167", "Si -0.862 -0.181 1.272", "O -0.604 1.531 1.270", "F -1.935 -0.079 2.574", "F 0.463 -0.518 2.313", "O -1.378 -1.891 1.215", "O -0.683 -2.754 0.272", "O -2.449 0.176 0.118", "O -1.956 1.327 -2.223", "O 2.808 -1.581 1.415", "H -0.178 -2.088 -0.254", "H 2.821 -0.888 -0.179", "H 0.839 -0.138 -3.194", "H 1.981 -1.225 1.808", "H -2.248 0.627 -0.757", "H -2.902 -0.655 -0.100", "H -1.033 1.130 -2.496", "H 0.715 2.051 0.313", "H -0.969 1.983 2.042", "H 3.521 -1.243 1.978", "H -2.003 2.294 -2.172"], "saddle 3": ["O -1.140 -2.580 -1.249", "Si -0.193 -1.285 -1.608", "O -0.610 -0.714 -3.093", "O 1.390 -1.655 -1.810", "O -0.418 -0.153 -0.455", "Si -0.376 -0.403 1.323", "O 1.005 0.751 1.435", "F -1.498 0.869 1.505", "F -0.309 -0.587 3.038", "O 0.808 -1.794 1.107", "O 2.180 -1.417 0.771", "O -1.622 -1.633 1.203", "O -0.858 2.228 -1.234", "O 0.901 2.991 0.222", "H 2.152 -0.446 0.977", "H -1.553 -0.613 -3.285", "H 1.892 -1.621 -0.958", "H 1.011 2.100 0.734", "H -0.786 1.241 -0.946", "H -1.735 -2.122 2.029", "H -1.723 2.554 -0.934", "H -1.442 -2.490 -0.305", "H 1.202 0.934 2.366", "H 1.723 3.139 -0.274", "H -0.004 2.706 -0.561"], "intermediate 3": ["O -0.948 -2.661 -1.161", "Si -0.088 -1.352 -1.609", "O -0.537 -0.852 -3.098", "O 1.520 -1.542 -1.741", "O -0.452 -0.160 -0.486", "Si -0.370 -0.400 1.426", "O 0.915 0.810 1.434", "F -1.564 0.793 1.521", "F -0.292 -0.584 3.109", "O 0.839 -1.705 1.080", "O 2.217 -1.282 0.852", "O -1.548 -1.676 1.233", "O -1.065 2.142 -1.393", "O 1.174 2.959 -0.175", "H 2.138 -0.311 1.056", "H -1.477 -0.882 -3.330", "H 2.002 -1.487 -0.877", "H 1.103 2.182 0.443", "H -0.757 0.763 -0.831", "H -1.601 -2.245 2.013", "H -1.859 2.516 -0.981", "H -1.274 -2.540 -0.226", "H 1.069 1.146 2.329", "H 1.151 3.742 0.395", "H -0.297 2.627 -0.985"], "saddle 4": ["O 0.915 -1.952 -0.713", "Si 0.586 -0.677 -1.683", "O -0.238 -1.327 -2.941", "O 1.879 0.096 -2.304", "O -0.326 0.399 -0.824", "Si 0.518 1.098 1.271", "O 0.412 -0.593 1.674", "F -1.125 1.250 1.539", "F 1.056 1.623 2.747", "O 2.077 0.642 0.555", "O 2.761 1.644 -0.250", "O 0.587 2.640 0.506", "O -2.798 -0.507 -0.523", "O -1.979 -1.872 1.683", "H 2.091 2.381 -0.212", "H -0.346 -0.793 -3.742", "H 2.344 0.719 -1.694", "H -1.088 -1.440 1.736", "H -3.450 0.157 -0.252", "H -0.138 2.809 -0.109", "H -1.291 0.145 -0.707", "H 0.823 -1.693 0.233", "H 1.138 -0.901 2.236", "H -1.797 -2.803 1.483", "H -2.614 -1.042 0.293"], "the products' complex": ["O -1.943 -0.830 -1.115", "Si -0.626 -0.549 -2.043", "O -0.796 -1.324 -3.475", "O 0.701 -1.200 -1.334", "O -0.428 1.035 -2.380", "Si -0.166 0.006 2.214", "O 0.927 1.010 1.471", "F -0.814 1.321 3.067", "F 0.212 -0.729 3.630", "O 0.542 -1.372 1.287", "O -0.083 -2.643 1.581", "O -1.663 -0.356 1.538", "O 2.782 0.413 -0.451", "O -0.255 2.746 -0.306", "H -0.964 -2.550 1.173", "H -1.299 -0.888 -4.179", "H 0.645 -1.339 -0.344", "H 0.197 2.211 0.390", "H -0.368 1.685 -1.628", "H -2.395 0.192 1.855", "H 3.528 -0.158 -0.213", "H -1.880 -0.661 -0.141", "H 1.621 0.659 0.861", "H 0.345 3.485 -0.488", "H 2.180 -0.163 -0.972"], "saddle 5": ["O -2.495 1.042 0.525", "Si -1.050 0.350 0.850", "O -0.653 0.954 2.328", "O -1.217 -1.317 1.013", "O 0.069 0.513 -0.274", "Si 1.951 -1.382 -0.646", "O 1.309 -1.968 0.705", "F 1.007 -1.511 -1.930", "F 3.133 -2.403 -1.035", "O 2.860 -0.008 -0.593", "O 2.404 1.165 0.122", "O 1.604 -0.413 3.185", "O -0.580 1.138 -2.749", "O -3.214 1.127 -2.089", "H -2.802 1.073 -0.418", "H 0.152 0.543 2.725", "H -1.760 -1.658 1.740", "H 0.326 -1.860 0.862", "H 1.372 1.068 0.011", "H 2.386 0.160 3.151", "H 1.715 -1.023 2.430", "H -0.299 0.878 -1.819", "H -0.311 0.395 -3.309", "H -2.292 1.161 -2.457", "H -3.616 1.976 -2.328"], "intermediate 4": ["O -0.848 1.767 0.329", "Si -0.090 0.788 1.401", "O 1.340 1.443 1.900", "O -1.063 0.593 2.691", "O 0.326 -0.619 0.725", "Si 0.139 -1.582 -0.611", "O 0.490 -3.203 -0.471", "F -1.545 -1.909 -0.205", "F 1.757 -1.308 -1.112", "O 0.818 2.272 -1.815", "O 0.672 1.437 -2.980", "O -0.378 -0.848 -2.035", "O -2.918 -1.260 2.047", "O 2.885 1.135 -0.536", "H 0.276 0.597 -2.615", "H 1.331 2.325 2.300", "H -1.817 -0.041 2.557", "H 2.584 1.293 0.382", "H -3.773 -0.889 1.778", "H -1.341 -0.813 -2.124", "H -2.494 -1.555 1.211", "H -0.354 1.971 -0.501", "H -0.266 -3.741 -0.198", "H 2.604 0.215 -0.723", "H 1.664 1.933 -1.398"]}, "run_times": ["search by a learned potential (OrbMol-v2) plus a model of solvation (25 atoms): 657 s on 32 vCPUs (Intel Xeon).", "convergence of saddles, with the descents to their ends, by B3LYP-D4 in C-PCM water, in PySCF, 11 runs (25 atoms): 342 to 1,006 s each on 8 vCPUs (AMD EPYC, Intel Xeon).", "relaxation of the lowest candidates by B3LYP-D4 in C-PCM water, in PySCF, 6 runs (25 atoms): 262 to 581 s each on 8 vCPUs (AMD EPYC, Intel Xeon).", "vibrations by B3LYP-D4 in C-PCM water, in PySCF, 12 runs (13 to 25 atoms): 144 to 1,328 s each on 16 vCPUs (AMD EPYC, Intel Xeon).", "def2-TZVPD single points in PySCF, in four functionals in SMD water, and in ωB97M-V also in C-PCM and a vacuum, 15 runs (25 atoms): 541 to 777 s each on 8 vCPUs (AMD EPYC, Intel Xeon).", "search by a learned potential (OrbMol-v2) plus a model of solvation, 2 runs (12 to 13 atoms): 153 to 329 s each on 16 vCPUs (AMD EPYC).", "relaxation of the lowest candidates by B3LYP-D4 in C-PCM water, in PySCF, 5 runs (4 to 13 atoms): 19 to 459 s each on 4 vCPUs (AMD EPYC, Intel Xeon).", "vibrations by B3LYP-D4 in C-PCM water, in PySCF, 4 runs (4 to 12 atoms): 13 to 170 s each on 4 vCPUs (AMD EPYC, Intel Xeon).", "search by a learned potential (OrbMol-v2) plus a model of solvation, 3 runs (4 to 9 atoms): 48 to 208 s each on 4 vCPUs (AMD EPYC, Intel Xeon).", "def2-TZVPD single points in PySCF, in four functionals in SMD water, and in ωB97M-V also in C-PCM and a vacuum, 5 runs (4 to 13 atoms): 22 to 222 s each on 4 vCPUs (AMD EPYC, Intel Xeon)."]}